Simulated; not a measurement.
{"formula": "BaSbS2F", "space_group": "P4/nmm", "property": "relaxed structure and formation energy", "method": {"name": "r²SCAN", "program": "dft", "known_error": "On layered and molecular crystals in our tests, it missed measured formation enthalpies by 0.09 eV per atom on average, and without dispersion forces made volumes 4% too large. Its competing phases and elements may have used any of our builds. Put on one zero, their energies agreed within 0.13 meV per atom in nine of ten, but about one magnetic run in fifty ended in another state."}, "notes": ["A learned potential took the relaxation's first steps, and DFT finished it. No distortion of lower symmetry was looked for, except any that an order of spins or orbitals brings, so the crystal may be unstable against one.", "The values with spin–orbit coupling rest on a further run, with no atom moved. All the others leave it out.", "The hull is built from a list of measured and predicted phases of these elements, in the same method. Most of those were relaxed by a learned potential and then loosely by DFT, which in a few left the potential's cell as it was.", "A label such as S1 counts that element's sites, in the structure's order."], "caution": "Some of these results are doubtful; see the notes after them.", "values": {"formation_energy_eV_per_atom": -1.885, "energy_above_hull_meV_per_atom": 96, "cohesive_energy_eV_per_atom": 4.16, "band_gap_eV": 0.47, "gap_is_direct": true, "least_direct_gap_eV": 0.47, "density_g_per_cm3": 4.73, "volume_Å3_per_atom": 24.05, "magnetic_order": "none", "formation_energy_with_spin_orbit_eV_per_atom": -1.881, "band_gap_with_spin_orbit_eV": 0.39, "least_direct_gap_with_spin_orbit_eV": 0.39, "dimensions_of_bonding": 2, "is_polar": false, "nearest_neighbours_Å": {"Sb–S": 2.37, "Ba–F": 2.62}, "neighbours": {"Ba": "4 F at 2.62 Å and 5 S (4 at 3.19 and 1 at 3.87 Å) [1 more S at 4.58 Å]", "Sb": "6 S (1 at 2.37, 4 at 2.91 and 1 at 3.47 Å)", "S1": "5 Sb (4 at 2.91 and 1 at 3.47 Å) and 1 Ba at 3.87 Å", "S2": "1 Sb at 2.37 Å and 4 Ba at 3.19 Å", "F": "4 Ba at 2.62 Å"}, "lowest_mixture_of_other_formulas": [{"formula": "BaSb2S4", "space_group": "P2_1/c", "share_of_atoms": 0.7, "formation_energy_eV_per_atom": -0.996, "structure_is_from": "the Materials Project"}, {"formula": "BaF2", "space_group": "Fm-3m", "share_of_atoms": 0.3, "formation_energy_eV_per_atom": -4.183, "structure_is_from": "the Materials Project"}], "energy_above_that_mixture_meV_per_atom": 67}, "structure": {"origin_choice": 2, "cell": {"a": 4.101, "c": 14.302}, "sites": [["Ba", "2c", 0.25, 0.25, 0.1139], ["Sb", "2c", 0.25, 0.25, 0.6275], ["S", "2c", 0.25, 0.25, 0.3847], ["S", "2c", 0.25, 0.25, 0.7934], ["F", "2a", 0.75, 0.25, 0]], "relaxed_in": "r²SCAN", "before_relaxation": {"source": "a calculated one from the Open Quantum Materials Database", "space_group": "P4/nmm", "origin_choice": 2, "cell": {"a": 4.101, "c": 14.249}, "sites": [["Ba", "2c", 0.25, 0.25, 0.1158], ["Sb", "2c", 0.25, 0.25, 0.6232], ["S", "2c", 0.25, 0.25, 0.3889], ["S", "2c", 0.25, 0.25, 0.7916], ["F", "2a", 0.75, 0.25, 0]]}}, "notes_on_the_results": {"notes": ["With a gap as narrow as this crystal's, r²SCAN can put the wrong valley lowest, as it does in Ge.", "Through its 5 S and 4 F, Ba shares faces with 4 Ba, edges with 4 Ba and 4 Sb, and corners with 4 Ba and 1 Sb. Through its 6 S, Sb shares edges with 4 Ba and 8 Sb, and corners with 1 Ba and 4 Sb (Sb–S–Sb 173°).", "The strongest bonds, judged by their lengths, form layers, and the shortest contact between those is Sb–S at 3.47 Å.", "The formation energy is relative to bcc Ba, rhombohedral Sb, orthorhombic S₈ and F₂ molecules.", "The crystal lies 96 meV per atom above another structure of this formula, one built by analogy with a form of BaSbSe₂F, in space group P-1. That structure has a formation energy of −1.981 eV per atom and 26.0 Å³ per atom, and is listed with 20 atoms in its primitive cell. On its own mesh of k-points, that structure's gap is 2.2 eV in r²SCAN.", "No moments survive from a start with parallel spins.", "The band gap is direct, at a point near k = (0.48, 0, 0). Here k is in the reciprocal axes of the conventional cell.", "In r²SCAN, a gap as narrow as this crystal's is often half the real one, or less."]}, "run_times": {"relaxation_and_ground_state": ["The learned potential PET-MAD, first guess at the structure, which DFT may not use (10 atoms): 11 s on 4 vCPUs (AMD EPYC).", "r²SCAN single point, 2 runs (10 atoms): 8 s (50 k-points) and 10 s (36 k-points, spin-polarised) on 4 vCPUs (AMD EPYC).", "r²SCAN relaxation (10 atoms, 72 k-points, 7 steps): 20 s on 4 vCPUs (AMD EPYC).", "r²SCAN relaxation (10 atoms, 243 k-points, 5 steps): 11 s on 16 vCPUs (AMD EPYC).", "r²SCAN single point with band energies, 5 runs (10 atoms, 128 k-points): from 13 s (bands at 41 k-points) to 26 s (bands at 79 k-points) on 4 vCPUs (AMD EPYC), summing to 82 s.", "r²SCAN+SOC single point with band energies (10 atoms, 50 k-points, bands at 13 k-points): 8 s on 16 vCPUs (AMD EPYC).", "Together these used 14 vCPU-minutes."]}}